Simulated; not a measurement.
{"formula": "CdBeSe2", "space_group": "Pna2_1", "property": "point defect", "of": {"defect": "In on Cd's site"}, "method": {"name": "HSE06 supercell at one k-point, with the atoms held where r²SCAN left them after a search in PBEsol, and corrected for its size", "program": "VASP 6.6.1, with our DFT code for the band gap and the permittivities, and pydefect 0.10.1 for the correction"}, "notes": ["Charges from +1 to −1 were calculated, in a supercell of 64 atoms whose images lie 12.4 Å apart. There, at one mean-value k-point, away from Γ, VASP relaxed eleven defect structures with PBEsol, and then, with r²SCAN, the best at each charge that the defect held. A relaxation stops, often at its first step in the second functional, once it is predicted to gain under 4 meV more in the first or 8 meV in the second, and that gain is counted. One that runs out of steps may have up to 50 meV left. The size correction (after Kumagai and Oba) uses a static permittivity of 9.0 to 9.7 by axis.", "Only the nearest neighbours are listed, so longer bonds may be left out.", "The remaining notes are on the crystal's structure and ground state.", "The gap in r²SCAN is typically 20 to 30% too narrow, by our tests."], "caution": "Some of these results are doubtful; see the notes after them.", "structure": {"cell": {"a": 6.785, "b": 8.032, "c": 6.525}, "sites": [["Cd", "4a", 0.0887, 0.1227, 0], ["Be", "4a", 0.0719, 0.6258, 0.0014], ["Se", "4a", 0.0534, 0.5982, 0.6575], ["Se", "4a", 0.109, 0.1518, 0.5961]], "relaxed_in": "r²SCAN", "starting_structure": "a calculated one from the Alexandria database"}, "values": {"host_band_gap_eV": 2.81, "stable_charges": null, "transition_levels": [{"charges": "+1/0", "above_valence_band_eV": null, "below_conduction_band_eV": null}, {"charges": "0/-1", "above_valence_band_eV": null, "below_conduction_band_eV": null}]}, "ground_state": {"method": "r²SCAN", "program": "our DFT code", "energy_above_hull_meV_per_atom": 26, "magnetic_order": "none"}, "notes_on_the_results": {"notes": ["VASP then ran HSE06 on four of the defect's structures and on the perfect cell, with the atoms held. Those are the states that were stable in r²SCAN or might become so, and the hybrid hasn't tested any other charge. The valence-band top is the perfect cell's highest level, moved by r²SCAN's step from its k-point to the true top, and the gap of 2.8 eV is HSE06's by our DFT code.", "As the Fermi level rises through the gap, the defect's charge seems to go from +1 to 0, then −1. (+1/0) isn't settled: at a charge of 0, the study in r²SCAN, with self-interaction taken out, traps its electron, and the hybrid binds it less than that study does, and by under 0.6 eV if at all, on a structure from that study. Whatever that state's energy, the charges +1 and −1 cross 2.41 eV above the valence-band top and 0.40 eV below the conduction-band bottom, so the donor level is at least that deep. (0/−1) isn't settled: at a charge of 0, the study in r²SCAN, with self-interaction taken out, traps its electron, and the hybrid binds it less than that study does, and by under 0.6 eV if at all, on a structure from that study. The charge of −1 may not be stable at all, since the state at a charge of 0 may lie lower.", "Counting from the valence-band top, the study from r²SCAN's energies, in the same gap, has (+1/0) at 2.02 eV; (0/−1) unsettled at 2.77 eV. That study's energy at a charge of 0 isn't plain r²SCAN's, whose self-interaction tends to spread a carrier. The trapped electron's energy is taken from its orbital, as calculated in the same structure without that carrier. Not all of that study's levels are settled.", "At a charge of +1, it has 4 Se at 2.57 to 2.61 Å, where Cd had 4 Se at 2.65 Å. At a charge of −1, it has 4 Se at 2.92 to 3.04 Å and 1 Be at 3.55 Å, where Cd had 4 Se at 2.65 Å, and lies 0.4 Å off the site, and one Se atom has moved 0.8 Å away from the defect's site.", "With self-interaction taken out, the study in r²SCAN traps an electron 0.80 eV from the conduction-band bottom, at a charge of 0. Methods can differ by half an eV or more on such a carrier, even on one structure.", "These further numbers aren't settled. A state at a charge of 0 isn't counted, since a carrier is bound less than in r²SCAN with its self-interaction taken out. If it is counted, then by HSE06's own states, at +1, 0 and −1, (+1/0) lies 0.47 eV below the conduction-band bottom, and (0/−1) lies 0.33 eV below the conduction-band bottom.", "HSE06 often makes so wide a gap too narrow, by a few tenths of an eV or, in the widest, by over 2 eV, so levels may lie further from one edge or both than is given, and one just inside the true gap may be missed."], "on_the_method": {"known_error": "Twenty donors' levels were 0.13 eV from measured ones on average, but the eight deeper than 0.1 eV were 0.3 off and the worst 1.2."}}, "run_times": {"this_property": ["Our DFT code, r²SCAN single point (16 atoms, 36 k-points): 16 s on 4 vCPUs (AMD EPYC).", "Our DFT code, HSE06 single point (16 atoms, 36 k-points): 1.8 min on 16 vCPUs (AMD EPYC).", "Our DFT code, r²SCAN single point with band energies (16 atoms, 54 k-points, bands at 4 k-points): 22 s on 4 vCPUs (AMD EPYC).", "Our DFT code, r²SCAN DFPT Γ-point phonons, permittivity and Born charges with their ground state (16 atoms, 48 k-points, further k-points of its own for the field's response): 2.9 min on 16 vCPUs (AMD EPYC).", "pydefect, finite-size charge corrections, 17 runs: 2 s each on 4 vCPUs (AMD EPYC), summing to 34 s.", "Its runs, timed or not, include those on the perfect crystal, and the semilocal search for the defect's structures."]}}